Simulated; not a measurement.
{"formula": "CuAg2Au", "space_group": "P4mm", "property": "orbital make-up of the electronic states", "method": {"name": "r²SCAN, with Löwdin's projections of the states", "program": "our DFT code", "known_error": "In our tests on 61 crystals, our DFT code and VASP agreed within 0.05 eV on a centre and 1 point on a share nine times in ten, but another choice of orbitals often changes a share by 10 to 60% of itself, and typically moves a centre by 0.1 eV, or by 0.3 for an early metal's d and 0.7 for a metal's p."}, "notes": ["Our DFT code projects the states on free atoms' orbitals, made orthogonal by Löwdin's method, and our own script averages over energy, so counts and shares are approximate.", "A shell's centre is the mean energy of the middle 80% of its filled states, over all its element's atoms, and its marks are the means around their 10% and 90% points. Its count includes its share of the bonds, so a formally empty shell has one too.", "Energies are from the Fermi level, and states are counted down to −12 eV. A shell may have gaps between its marks, so its centre is a mean and needn't be a level. Weight in a distant band can pull a mark far out, and the centre too.", "Densities of states are of both spins, and are converged to about 5%, except beside narrow peaks and in dips. Those at the Fermi level are averaged over about 0.1 eV, so beside a steep edge they take in its tail.", "These states are calculated without spin–orbit coupling, which would split Au 5d."], "caution": "Some of these results are doubtful; see the notes after them.", "values": {"filled_shells": {"Cu 3d": {"electrons_per_atom": 9.8, "centre_eV": -2.52, "lower_mark_eV": -4.4, "upper_mark_eV": -1.9}, "Ag 4d": {"electrons_per_atom": 9.9, "centre_eV": -4.83, "lower_mark_eV": -6.2, "upper_mark_eV": -3.3}, "Au 5d": {"electrons_per_atom": 9.8, "centre_eV": -4.65, "lower_mark_eV": -6.4, "upper_mark_eV": -2.5}}, "states_at_the_fermi_level_per_eV_per_atom": 0.27, "mean_states_per_eV_per_atom_in_ranges_from_the_fermi_level": {"−1.5 to 0 eV": 0.27, "−0.3 to 0 eV": 0.27, "0 to 0.3 eV": 0.27, "0 to 1.5 eV": 0.26}, "shares_at_the_fermi_level_percent": {"Au 5d": 8, "Cu 3d": 8, "Ag 4d": 7, "the rest": 76}, "states_at_the_fermi_level_per_eV_per_atom_of_its_element": {"Cu 3d": 0.089, "Ag 4d": 0.04, "Au 5d": 0.091}}, "structure": {"cell": {"a": 2.889, "c": 7.619}, "sites": [["Cu", "1a", 0, 0, 0], ["Ag", "1a", 0, 0, 0.4995], ["Ag", "1b", 0.5, 0.5, 0.7706], ["Au", "1b", 0.5, 0.5, 0.2244]], "relaxed_in": "r²SCAN", "starting_structure": "a calculated one from the Alexandria database"}, "ground_state": {"method": "r²SCAN", "program": "our DFT code", "energy_above_hull_meV_per_atom": 50, "magnetic_order": "none"}, "notes_on_the_results": {"notes": ["Within 1.5 eV of the Fermi level the density of states, per eV and atom and averaged over about 0.1 eV, is highest (0.32) at the lower end of that range. Within 1.5 eV of the Fermi level it is lowest (0.24) at −0.60 eV.", "The rest of the states lies in shells that aren't named, such as most elements' outer s, or in no orbital, as between the atoms. At the Fermi level it is so large that the named shells are a poor description. Most metals' empty p shells aren't projected on, so their neighbours' counts and shares take in part of that weight."]}, "run_times": {"this_property": ["Our DFT code, r²SCAN single point with density of states (4 atoms, 720 k-points, 4,761-point k-mesh for the density of states): 33 s on 4 vCPUs (AMD EPYC)."]}}